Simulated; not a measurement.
{"formula": "RhGa3", "space_group": "Cmcm", "property": "surface energy and work function", "of": {"face": "(1 1 1)", "termination": "Ga, with Ga at 0.30 Å and Ga at 0.65 Å beneath it as cut"}, "method": {"name": "r²SCAN on a slab", "program": "dft", "known_error": "In our r²SCAN tests, work functions were 0.2 eV too low on average and up to 0.7 (37 faces of 16 crystals), and five elements' mean surface energies within 21% of measurement; compounds' are untested."}, "notes": ["The surface stress is rough: in our test on one face of a metal, it went from 0.8 to 1.9 N/m with the mesh and the thickness.", "The cut breaks 30.1 Ga–Ga (2.56 to 3.27 Å) and 13.9 Rh–Ga (2.57 to 2.58 Å) bonds per nm², for the two new faces together.", "The slab is bare and stoichiometric. A learned potential (PET-OMat) chose its cut and starting positions, from which r²SCAN relaxed it. A reconstruction may have been missed, and no other thickness was tried."], "values": {"surface_energy_J_per_m2": 1.05, "work_function_eV": 4.3, "tensile_surface_stress_averaged_over_directions_N_per_m": 1.0, "outer_atoms_move_out_from_slab_middle_A": {"Ga": -0.07}}, "structure": {"cell": {"a": 3.268, "b": 9.081, "c": 8.39}, "sites": [["Rh", "4c", 0, 0.2342, 0.25], ["Ga", "4c", 0, 0.9539, 0.25], ["Ga", "8f", 0, 0.3634, 0.5381]], "relaxed_in": "r²SCAN", "starting_structure": "a measured one from the Crystallography Open Database", "slab": {"atoms": 32, "thickness_A": 11.5, "surface_cell": {"a": 4.83, "b": 9.0, "gamma": 82.9}}}, "ground_state": {"method": "r²SCAN", "program": "dft", "energy_above_hull_meV_per_atom": 0, "magnetic_order": "none"}, "notes_on_the_results": {"notes": ["The remaining notes are on the crystal's structure and ground state.", "The crystal's relaxation began in space group Cmc2_1 with 8 atoms in the primitive cell, and ended within 0.03 Å of the higher symmetry of space group Cmcm."]}, "run_times": {"this_property": ["The learned potential PET-OMat, first guess at the structure, which DFT may not use (8 atoms): 9 s on 4 vCPUs (AMD EPYC).", "The learned potential PET-OMat, screening and relaxations of candidate slabs, 3 runs (at most 112 atoms): from 21 s (1 face) to 3.8 min (13 faces) on 16 vCPUs, summing to 5.0 min.", "r²SCAN relaxation in a fixed cell, 3 runs (cell with vacuum): from 40 s (16 atoms, 144 k-points, 6 steps) to 87 s (32 atoms, 32 k-points, 7 steps) on 16 vCPUs (AMD EPYC), summing to 3.3 min.", "r²SCAN single point, 6 runs: from 14 s (8 atoms, 2,312 k-points) to 82 s (32 atoms, 72 k-points, cell with vacuum) on 16 vCPUs (AMD EPYC), summing to 4.0 min.", "Together these used 3.3 vCPU-hours.", "These runs were for 3 cuts of its faces together."]}}